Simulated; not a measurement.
{"formula": "Sr2Al3", "space_group": "Fdd2", "property": "electric field gradients and quadrupole couplings", "method": {"name": "r²SCAN", "program": "dft", "known_error": "In our tests on 74 crystals, 83 quadrupole couplings of various elements lay typically 10% from the measured ones, and within 25% four times in five, though small ones can be far off."}, "notes": ["The gradients are for atoms at rest. Vzz is the tensor's principal value of largest size. A coupling is the size of eQVzz/h, for the isotope's tabulated quadrupole moment Q (Stone, IAEA, INDC(NDS)-0833, 2021). A site's number counts its element's sites in the structure's order."], "caution": "Some of these results are doubtful; see the notes after them.", "values": {"sites": {"Sr": {"Vzz_1e21_V_per_m2": 3.38, "asymmetry": 0.52, "isotope": "87Sr", "quadrupole_coupling_size_MHz": 24.9, "highest_NQR_line_MHz": 4.06}, "Al1": {"Vzz_1e21_V_per_m2": -0.53, "asymmetry": 0.93, "Vzz_axis": "towards a neighbouring Al", "isotope": "27Al", "quadrupole_coupling_size_MHz": 1.86, "highest_NQR_line_MHz": 0.499}, "Al2": {"Vzz_1e21_V_per_m2": 1.44, "asymmetry": 0.37, "Vzz_axis": "at 57° to its shortest bond (to Al)", "isotope": "27Al", "quadrupole_coupling_size_MHz": 5.11, "highest_NQR_line_MHz": 1.49}}}, "structure": {"cell": {"a": 10.467, "b": 16.585, "c": 6.443}, "sites": [["Sr", "16b", 0.0816, 0.2009, 0], ["Al", "8a", 0, 0, 0.2536], ["Al", "16b", 0.0802, 0.1256, 0.5028]], "relaxed_in": "r²SCAN", "starting_structure": "a calculated one from the Alexandria database"}, "ground_state": {"method": "r²SCAN", "program": "dft", "energy_above_hull_meV_per_atom": 64, "magnetic_order": "none"}, "notes_on_the_results": {"notes": ["By Löwdin's projections, Al1's p orbital along the axis of Vzz holds 0.75 electrons, and the two across it 0.78 each on average; Al2's p orbital along the axis of Vzz holds 0.66 electrons, and the two across it 0.79 each on average. These counts move charge from anions to cations, so they compare only between sites with like neighbours, and to about 0.03 electron. In our tests an imbalance of under 0.2 electron followed the gradient poorly.", "At Sr, a coarser mesh of k-points may change the gradient by up to a quarter, or by 0.04 × 10²¹ V/m² where it is small.", "Where the asymmetry is near 1, Vzz's sign and axis say little."]}, "run_times": {"this_property": ["r²SCAN single point with electric field gradients, 2 runs (10 atoms): 13 s (720 k-points) and 21 s (1,440 k-points) on 16 vCPUs (AMD EPYC).", "r²SCAN single point (10 atoms, 300 k-points): 25 s on 4 vCPUs (AMD EPYC).", "Together these used 11 vCPU-minutes."]}}